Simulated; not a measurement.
{"formula": "ZnSe", "space_group": "P6_3mc", "property": "refractive index and optical absorption", "method": {"name": "r²SCAN by independent particles, moved to HSE06's gap, without excitons, local fields, phonons or spin–orbit coupling", "program": "dft", "known_error": "In our tests on 54 crystals with direct gaps over 1.2 eV, it missed the refractive index measured below the gap by 3% on average, while Abbe numbers were about a quarter too high, and absorption near the edge was often only half the measured."}, "notes": ["The onsets share the error of HSE06's gap. In our tests on 150 semiconductors to which it gave 1 to 4 eV, HSE06 missed the measured gap by 0.3 eV on average, and was up to about 1 eV too narrow in ionic ones.", "The remaining notes are on the crystal's structure and ground state.", "A crystal with this formula and space group has been made, but this one began from another, predicted structure, and needn't have the same arrangement of atoms.", "The gap in r²SCAN is typically 20 to 30% too narrow, by our tests."], "caution": "Some of these results are doubtful; see the notes after them.", "structure": {"cell": {"a": 4.005, "c": 32.732}, "sites": [["Zn", "2a", 0, 0, 0], ["Zn", "2a", 0, 0, 0.2003], ["Zn", "2b", "1/3", "2/3", 0.1001], ["Zn", "2b", "1/3", "2/3", 0.4001], ["Zn", "2b", "1/3", "2/3", 0.8002], ["Se", "2a", 0, 0, 0.075], ["Se", "2a", 0, 0, 0.2752], ["Se", "2b", "1/3", "2/3", 0.1752], ["Se", "2b", "1/3", "2/3", 0.475], ["Se", "2b", "1/3", "2/3", 0.8751]], "relaxed_in": "r²SCAN", "starting_structure": "a guess, made by putting other elements into another crystal's structure, and relaxing or resizing it with learned potentials"}, "values": {"refractive_index_at_long_wavelengths": 2.46, "electronic_permittivity": 6.04, "refractive_index_at_589_nm": 2.63, "birefringence_at_long_wavelengths": 0.003, "birefringence_at_589_nm": 0.002, "abbe_number": null, "onset_of_direct_absorption_at_1_per_μm_eV": 2.46, "onset_above_band_gap_eV": 0.03, "onset_of_direct_absorption_at_10_per_μm_eV": 3.75, "direct_absorption_at_589_nm_per_μm": 0, "efficiency_of_an_ideal_solar_cell_0.5_μm_thick_by_direct_absorption_percent": 12.9}, "measured": ["Measured on ZnSe (F-43m): electronic permittivity 5.7.", "Measured on ZnSe (zincblende, F-43m): electronic permittivity 6.1.", "Measured on ZnSe (zincblende, F-43m): electronic permittivity 6.2 (300 K).", "Measured on ZnSe (F-43m): refractive index 2.4 (mean value).", "Measured on ZnSe (F-43m): refractive index 2.4 (at 2500 nm)."], "ground_state": {"method": "r²SCAN", "program": "dft", "energy_above_hull_meV_per_atom": 0, "magnetic_order": "none"}, "notes_on_the_results": {"notes": ["Every transition is moved up by 0.55 eV, which makes the least direct gap 2.43 eV, as in HSE06. That is also its band gap.", "The transition across r²SCAN's least direct gap, at Γ, is allowed: its Kane energy 2|p|²/m is 13.11 eV, as a mean over polarisations. That is summed over the 3 transitions within about 0.03 eV of the lowest.", "The polarisations' onsets lie close together: their spread, from where one reaches 1 per μm to where all do, is 0.02 eV.", "Up to 9 eV, the mean ε₂, smoothed by 0.1 eV, has peaks of 16 at 6.4 eV and 8.5 at 8.1 eV.", "The mean index rises by 0.1950 from 656 to 486 nm, for an Abbe number of 8.4, which doesn't count, since the crystal absorbs at or near those wavelengths.", "Sunlight (AM1.5G) offers 7.1 mA/cm² above the band gap of 2.43 eV, of which a film 500 nm thick on a mirror, with no reflection at its front, absorbs 6.6. With only the radiative loss of a perfect absorber with that gap, a film's efficiency would be 12.9%.", "Spin–orbit coupling, which is left out, narrows the least direct gap by 0.14 eV, and may move the onsets by as much."]}, "run_times": {"this_property": ["HSE06 single point with band energies (20 atoms, 36 k-points, bands at 1 k-point): 50 s on 16 vCPUs (AMD EPYC).", "r²SCAN single point with independent-particle optics (20 atoms, 49 k-points, 225 bands, k·p interpolation between the k-points): 79 s on 4 vCPUs (AMD EPYC).", "r²SCAN single point with independent-particle optics (20 atoms, 49 k-points, 1 k-point for the optics, 34 empty bands): 49 s on 4 vCPUs (AMD EPYC).", "Together these used 22 vCPU-minutes."]}}